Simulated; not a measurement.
{"material": "amorphous Ge₁₇Se₆₈Te₁₅", "nominal_atomic_percent": {"Ge": 17.0, "Se": 68.0, "Te": 15.0}, "how_its_cells_were_made": "A learned potential (a NEP) cooled 6 melts of about 100 atoms (starting temperature 1200 K) at 0.7 K/ps, under 0.3 GPa, and another, PET-MAD, annealed them. VASP, in r²SCAN+rVV10 without spin, then relaxed each glass's atoms and volume at 0 K. The melts were cooled under a load, which was chosen to bring six trial glasses near their measured densities. So fast a quench leaves more disorder than a real glass has, and the composition may really crystallise or unmix.", "cells": 6, "density": {"method": "The volume that VASP's r²SCAN+rVV10 gave after the learned potential's quench.", "known_error": "It was about 4% under the measured density in 32 chalcogenide glasses and films.", "g_per_cm3": 4.49}, "thermal_conductivity": {"method": "Calculated by the harmonic theory of Allen and Feldman, in r²SCAN+rVV10 without spin, by our plane-wave PAW DFT code. That relaxed each cell's atoms again at its volume, to 0.003 eV/Å, and found its force constants by perturbation theory, at 300 eV and Γ. They were interpolated to 4×4×4 wavevectors, with the long-ranged forces of the Born charges. Those forces are left out in cell 1, where the filled and empty levels at that k-point, which may be a defect's, lie within 0.5 eV, and the levels there are smeared by 0.05 eV. A mode's diffusivity sums its couplings to the others by the heat flux, and we gave that sum's delta function a Gaussian's standard deviation of 0.34 to 0.35 meV, which is four spacings of the lower half of the modes. The modes have Bose–Einstein statistics, and the structure is frozen at every temperature. Anharmonicity, the long free paths of sound waves, any electrons' heat and a film's interfaces are left out.", "known_error": "It usually reads low, and it failed its check on changes. For about 35 chalcogenide glasses and films at room temperature, it gave a median of about 0.75 of the measured value, and 0.6 to 1.15 for eight in ten. Most bulk selenides read about 0.7, as did Ge₂Sb₂Te₅, the best-measured film, while one laboratory's films and two Te-rich glasses mostly read high. It followed the changes among bulk Ge–Ga–Se glasses, but among like tellurides it did worse than assuming none. Other temperatures are unchecked, and many such glasses soften or crystallise below 600 K.", "numerical_tests": "In tests on about ten chalcogenide cells, another k-point moved the value at 300 K by up to 4%, and the recommended 500 eV by about 1% at most. Leaving out the Born charges' forces lowered it by 2 to 6%. VASP's force constants, with our own sum, gave 7% more in one cell. Twice the atoms moved GeSe₂'s by −1 ± 3%.", "cautions": ["Some of these results are doubtful; see the notes after them."], "at_300_k_w_per_m_k": 0.126, "its_standard_error_over_the_cells": 0.002, "by_cell_at_300_k_w_per_m_k": {"1": 0.127, "2": 0.133, "3": 0.129, "4": 0.12, "5": 0.125, "6": 0.12}, "thermal_diffusivity_at_300_k_mm2_per_s": 0.1, "by_temperature_w_per_m_k": {"100 K": 0.116, "150 K": 0.121, "200 K": 0.124, "250 K": 0.125, "300 K": 0.126, "400 K": 0.126, "500 K": 0.127, "600 K": 0.127}, "notes_on_the_results": {"cautions": ["In cell 4, some interpolated modes away from Γ are imaginary, and are left out.", "Cell 3: It had an imaginary mode of 5.5 cm⁻¹ at Γ, and was pushed along that and relaxed again."]}}, "minimum_thermal_conductivity": {"method": "Cahill and Pohl's formula, for comparison, with the speeds of sound from Voigt's averages of VASP's r²SCAN+rVV10 elastic constants. For those a learned potential proposed how the ions follow a strain.", "known_error": "It reads high. For about 35 chalcogenides, the value at 300 K was a median 1.3 times the measured one, and 1.1 to 2.1 for eight in ten. Such cells' Young's moduli average about 14% under the measured ones, so the speeds are probably a little low.", "longitudinal_and_transverse_speeds_km_per_s": [2.09, 1.12], "at_300_k_w_per_m_k": 0.24, "at_high_temperature_w_per_m_k": 0.24}, "thermodynamics": {"method": "Our harmonic sums over the same r²SCAN+rVV10 modes of our DFT code, at constant volume.", "known_error": "They weren't checked against measurements. They leave out anharmonicity, expansion, the glass transition and the configurational entropy.", "heat_capacity_j_per_g_k": {"100 K": 0.209, "150 K": 0.245, "200 K": 0.263, "250 K": 0.273, "300 K": 0.279, "400 K": 0.285, "500 K": 0.287, "600 K": 0.289}, "vibrational_entropy_at_300_k_j_per_k_and_mole_of_atoms": 43.2, "zero_point_energy_mev_per_atom": 25.4}, "vibrations": {"method": "Our sums over the same harmonic r²SCAN+rVV10 modes and Allen–Feldman diffusivities of our DFT code, with the cells pooled. A participation ratio is 1 where all atoms share a mode's energy equally.", "known_error": "They weren't checked against measurements. In four cells of various glasses, VASP's wavenumbers agreed within about 5 cm⁻¹ (root mean square). So small a cell describes the lowest band poorly, and overstates a localised mode's participation ratio.", "columns": ["per cent of the modes", "their mean diffusivity in mm²/s", "per cent of the conductivity at 300 K", "their mean participation ratio at Γ", "per cent of the infrared intensity at Γ, by the Born charges of cells 2, 3, 4, 5 and 6"], "by_wavenumber_per_cm": {"0 to 20": [3.4, 0.403, 14.5, 0.4, 0.3], "20 to 40": [10.4, 0.251, 27.3, 0.45, 1.2], "40 to 60": [11.6, 0.178, 21.6, 0.43, 2.0], "60 to 80": [11.3, 0.126, 14.7, 0.44, 3.0], "80 to 100": [10.7, 0.094, 10.3, 0.4, 4.5], "100 to 120": [8.4, 0.057, 4.9, 0.3, 4.5], "120 to 140": [4.6, 0.029, 1.4, 0.19, 2.3], "140 to 160": [1.5, 0.008, 0.1, 0.1, 2.0], "160 to 180": [1.8, 0.008, 0.1, 0.04, 4.9], "180 to 200": [6.3, 0.012, 0.8, 0.1, 5.4], "200 to 220": [4.4, 0.008, 0.3, 0.06, 5.2], "220 to 240": [4.9, 0.009, 0.4, 0.06, 10.2], "240 to 260": [5.7, 0.016, 0.9, 0.09, 18.3], "260 to 280": [7.1, 0.025, 1.6, 0.13, 20.7], "280 to 300": [4.9, 0.02, 0.9, 0.11, 10.1], "300 to 320": [2.9, 0.008, 0.2, 0.07, 5.4], "320 to 340": [0.1, 0.0, 0.0, 0.04, 0.0]}}, "dielectric_response": {"method": "Perturbation theory in r²SCAN+rVV10 by our DFT code, on one shifted k-point, with the ions' part from the harmonic modes at Γ. One soft mode can dominate that part in a cell, so these are medians over cells 2, 3, 4, 5 and 6.", "known_error": "These weren't checked against measurements, and defect levels in a quenched cell's gap can inflate them. In 99 chalcogenide cells the electronic constant was a median 6% above that of a method in VASP, and the static one 9%. In cell 6, the program warned that the k-points may be too few for this response.", "electronic_dielectric_constant": 7.97, "static_dielectric_constant": 11.2, "mean_born_charges_e": {"Ge": 2.46, "Se": -0.77, "Te": 0.72}}, "run_times": ["r²SCAN+rVV10 relaxation, perturbation theory and Allen–Feldman sums in our DFT code (100 atoms): 1,276 s on 16 vCPUs (AMD EPYC).", "r²SCAN+rVV10 relaxation, perturbation theory with a field and Allen–Feldman sums in our DFT code, 5 runs (100 atoms): 1,150 to 2,148 s each on 16 vCPUs (AMD EPYC)."]}